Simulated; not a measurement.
{"formula": "SnCl2", "space_group": "Pnma", "property": "an insulator's gap by self-consistent GW, with excitons in the screening", "method": {"name": "QSGW with the vertex, starting from the crystal as relaxed in r²SCAN+rVV10", "program": "VASP 6.6.1; our DFT code", "as_run": ["QSGW with the vertex, by VASP on top of our DFT code's G₀W₀, on the structure that r²SCAN+rVV10 relaxed in our DFT code, without spin–orbit coupling or phonons. Starting from HSE06, the levels and orbitals are iterated in both G and the screening, first plainly and then with the attraction between electrons and holes in the screening."], "by_quantity": ["band gap, least direct gap: QSGW with the vertex"], "in_general": "Quasiparticle self-consistent GW, with a vertex that adds the attraction between electrons and holes to its screening, and so removes most of plain QSGW's excess. A like method missed measured gaps by 0.3 eV on average over 101 crystals (Großmann and colleagues, 2025). Spin–orbit coupling and phonons, which both narrow gaps, are left out. Our DFT code calculates the first step and VASP the further cycles. Our own scripts extrapolate the first step in plane waves and k-points, add the cycles' change, corrected for their coarse mesh, and interpolate onto denser bands.", "caveats": ["The vertex's step is from 6 k-points, with 56 filled bands and 29 empty ones. The numerical error is about ±0.31 eV, its largest part from the vertex's bands and cycles."]}, "notes": ["QSGW with the vertex, by VASP on top of our DFT code's G₀W₀, on the structure that r²SCAN+rVV10 relaxed in our DFT code, without spin–orbit coupling or phonons. Starting from HSE06, the levels and orbitals are iterated in both G and the screening, first plainly and then with the attraction between electrons and holes in the screening.", "The attraction between electrons and holes makes the electrons screen more strongly, and that is what narrows the gap.", "Spin–orbit coupling on Sn can narrow the gap by tenths of an eV or more where its p or d states form a band edge, above all a degenerate one."], "values": {"band_gap_by_QSGW_with_the_vertex_in_eV": 5.16, "least_direct_gap_by_QSGW_with_the_vertex_in_eV": 5.41}, "structure": {"cell": {"a": 7.828, "b": 4.315, "c": 9.305}, "sites": [["Sn", "4c", 0.2306, 0.25, 0.0708], ["Cl", "4c", 0.0226, 0.25, 0.848], ["Cl", "4c", 0.143, 0.25, 0.4222]], "relaxed_in": "r²SCAN+rVV10", "starting_structure": "a measured one from the Crystallography Open Database"}, "notes_on_the_results": {"notes": ["Band gap by QSGW with the vertex: 5.16 eV, indirect, from a point near k = (0, 0.33, 0) to the zone-boundary point k = (0.5, 0, 0.5). The least direct gap is 5.41 eV, at the zone-boundary point k = (0.5, 0, 0). Here k is in the reciprocal axes of the conventional cell.", "Between the two edge states HSE06 gives a gap of 3.91 eV, one step of GW from it gives 4.99, QSGW gives 5.47 and QSGW with the vertex gives 5.16."], "on_the_method": {"uncertainty_of_the_calculation": {"band gap": "0.31 eV"}}}, "run_times": {"this_calculation": ["Our DFT code, G₀W₀@HSE06 quasiparticle energies with their ground state (12 atoms, 8 k-points, 770 bands, 100 eV screening cutoff): 52 min on 4 vCPUs (AMD EPYC).", "Our DFT code, G₀W₀@HSE06 quasiparticle energies with their ground state (12 atoms, 20 k-points, 770 bands, 100 eV screening cutoff): 7.5 min on 16 vCPUs (AMD EPYC).", "Our DFT code, G₀W₀@r²SCAN quasiparticle energies with their ground state, 3 runs (12 atoms, 2 k-points): from 63 s (770 bands, 100 eV screening cutoff) to 9.5 min (1,585 bands, 165 eV screening cutoff) on 4 vCPUs (AMD EPYC), summing to 12 min.", "Our DFT code, G₀W₀@r²SCAN quasiparticle energies with their ground state (12 atoms, 2 k-points, 3,064 bands, 260 eV screening cutoff): 14 min on 16 vCPUs (Intel Xeon).", "Our DFT code, r²SCAN+rVV10 single point with band energies, 2 runs (12 atoms, 36 k-points): 12 s (bands at 2 k-points) and 15 s (bands at 8 k-points) on 4 vCPUs."]}}